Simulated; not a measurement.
{"material": "P2₁ HfZrO₄(001) on Fm-3m TiC(100)", "what": "A dielectric film's permittivity, and the inverse capacitance of its ideal interface, calculated in r²SCAN+rVV10", "check_against_measurements": "The interface capacitance from this method failed its check against measurements, so it is only an ideal, abrupt interface's and shouldn't be taken for a real device's. On six measured capacitors it did worse than guessing, being about 60 m²/F too low for two of amorphous Al₂O₃, for which sapphire stood in, and from 7 too low to 9 too high for the others. The permittivities were far better than guessing, but also missed the bars that were set beforehand: the static one through a few crystals with soft modes, and the electronic one narrowly.", "cell": {"method": "Both lattices are from r²SCAN+rVV10 in VASP, and the electrode is strained to fit the film. This is the pair's smallest fit, whose faces needn't be those that would grow. The learned potential PET-MAD, with D3's dispersion, relaxed 32 placings and chose the endings and how the two lie. r²SCAN+rVV10 in our DFT code then relaxed the stack to 0.01 eV/Å, within any symmetry that it nearly had, and with the electrode's last 3 Å held where that potential left it. The DFT runs have no spin. It wasn't searched for unstable modes, and nothing tests whether the two would react.", "film": {"bulk_lattice_lengths_A": [5.039, 5.06, 5.247], "atoms": 120, "thickness_between_outer_atoms_A": 25.5, "plane_at_the_interface_before_relaxing": "2 O"}, "electrode": {"bulk_lattice_lengths_A": [4.326, 4.326, 4.326], "atoms": 50, "thickness_between_outer_atoms_A": 8.5, "plane_at_the_interface_before_relaxing": "5 Ti and 5 C", "strain_in_the_plane": "+4.6% and +4.2%"}, "shortest_distance_across": "1.94 Å, from the electrode's Ti to the film's O"}, "warnings": ["The film is one ordered cell that stands in for an alloy, and its face is named on that cell's axes."], "definitions": "The permittivity is along the film's normal. For a film of thickness t, 1/C per area is t/(ε ε₀) plus this one interface's inverse capacitance, and a capacitor's other interface adds its own. t counts from where the film would begin if all its atoms had the density of its middle, and each Å by which that plane is moved into the film adds 11.29/ε m²/F. A negative value only means that the film acts thinner than t. The added oxide thickness is the same quantity in Å of SiO₂. The electrode's imperfect screening is included. A small part of that, the Fermi level's rise within its bands, was worked out from its levels outside the program. Here t counts from 1.34 Å above the electrode's highest atom. Our DFT code's own output counts t from the input's dielectric_boundary, midway between the two sides, and lacks that small part, so it prints another value.", "with_relaxed_ions": {"method": "r²SCAN+rVV10, on 4×4 k-points with 0.15 eV of Gaussian smearing. A charged sheet over the film draws in 3×10¹² electrons per cm², and the values come from a straight line through the potential's change in the film. The ions relax in its field, at 0 K, with the film free along its normal and in shear but clamped in its plane. Constant forces cancel those that the first relaxation left.", "program": "Our DFT code (PAW, 500 eV)", "known_error": "The permittivity was a median of 4% from measurements at room temperature, on 39 crystals, but four of the five measured above 30 came out 18 to 110% too high. The inverse capacitance failed its check, and in trials on about 40 stacks a thicker film, a tighter relaxation or an electrode's finer k-mesh moved it by up to 0.8 m²/F, but for one that then fell into another structure.", "errors_from_the_lines_bend_and_any_leak_alone": {"permittivity": 0.2, "inverse_capacitance_m2_per_F": 0.08}, "static_permittivity": 19.9, "inverse_interface_capacitance_m2_per_F": 0.5, "added_oxide_thickness_A": 0.2}, "with_frozen_ions": {"method": "r²SCAN+rVV10, on 4×4 k-points with 0.15 eV of Gaussian smearing. A charged sheet over the film draws in 3×10¹² electrons per cm², and the values come from a straight line through the potential's change in the film. The ions are frozen.", "program": "Our DFT code (PAW, 500 eV)", "known_error": "The permittivity was 5% too high on average, against 36 measured crystals. This inverse capacitance wasn't compared with measurements. A k-mesh twice as fine moved it by up to 0.3 m²/F on ten electrodes. VASP repeated it within 0.5 on five of the six stacks that had a value in both codes.", "errors_from_the_lines_bend_and_any_leak_alone": {"permittivity": 0.02, "inverse_capacitance_m2_per_F": 0.2}, "electronic_permittivity": 4.79, "inverse_interface_capacitance_m2_per_F": 1.3, "added_oxide_thickness_A": 0.5}, "bulk_crystal": {"method": "The dielectric response of the film's bulk crystal in r²SCAN+rVV10, along the film's normal, at 0 K and in a fixed cell", "program": "our DFT code", "known_error": "Against measurements, the electronic value was 5% too high on average (41 crystals). The static one was a median of 5% off (43), but up to 60% too high where a mode is soft, and over three times too high in rutile.", "pressure_at_this_lattice_GPa": 0.3, "static_permittivity": 19.9, "electronic_permittivity": 4.82}, "structure": {"about": "As relaxed above. The first 120 atoms are the film's.", "cell_in_the_plane_A": [[5.039, 5.06], [-5.039, 5.06]], "symbols": "O O Hf Hf O O O O Zr Zr O O O O Hf Hf O O O O Zr Zr O O O O Hf Hf O O O O Zr Zr O O O O Hf Hf O O O O Zr Zr O O O O Hf Hf O O O O Zr Zr O O O O Hf Hf O O O O Zr Zr O O O O Hf Hf O O O O Zr Zr O O O O Hf Hf O O O O Zr Zr O O O O Hf Hf O O O O Zr Zr O O O O Hf Hf O O O O Zr Zr O O Ti C Ti C Ti C Ti C Ti C Ti C Ti C Ti C Ti C Ti C Ti C Ti C Ti C Ti C Ti C Ti C Ti C Ti C Ti C Ti C Ti C Ti C Ti C Ti C Ti C", "positions_A": "0.05 6.29 41.93; 2.54 3.91 41.73; 1.25 2.51 41.00; 3.85 5.11 40.82; -2.30 6.64 40.13; 0.15 3.79 39.91; 0.14 1.27 39.34; 2.83 4.22 39.02; -1.17 7.60 38.39; 1.24 5.09 38.12; -2.81 6.82 37.50; -0.11 8.87 37.11; -0.14 6.34 36.76; 2.26 4.30 36.33; 1.21 2.54 35.77; 3.90 5.08 35.45; -2.16 6.85 34.89; 0.22 3.81 34.43; 0.22 1.28 34.18; 2.91 4.36 33.68; -1.14 7.60 33.13; 1.22 5.07 32.81; -2.84 6.90 32.26; -0.15 8.87 31.76; -0.16 6.34 31.54; 2.22 4.35 31.04; 1.21 2.54 30.51; 3.91 5.07 30.18; -2.14 6.89 29.65; 0.24 3.81 29.14; 0.23 1.28 28.94; 2.93 4.38 28.42; -1.14 7.60 27.88; 1.22 5.07 27.55; -2.85 6.91 27.02; -0.15 8.87 26.49; -0.16 6.34 26.29; 2.22 4.35 25.79; 1.21 2.54 25.25; 3.91 5.07 24.92; -2.14 6.88 24.39; 0.23 3.81 23.88; 0.23 1.28 23.70; 2.91 4.38 23.16; -1.14 7.60 22.62; 1.21 5.06 22.26; -2.83 6.86 21.75; -0.12 8.87 21.28; -0.19 6.35 21.03; 2.27 4.28 20.53; 1.22 2.52 20.01; 3.87 5.25 19.76; -2.19 6.93 18.99; 0.30 3.86 18.74; 0.29 1.27 18.53; 2.57 4.16 16.78; -1.28 7.41 17.15; 1.79 6.15 16.94; -3.25 6.66 16.48; 0.69 7.99 16.47; 0.05 1.23 41.93; -2.50 3.91 41.73; 1.25 7.57 41.00; -1.19 5.11 40.82; 2.74 6.64 40.13; 0.15 8.85 39.91; 0.14 6.33 39.34; -2.21 4.22 39.02; -1.17 2.54 38.39; -3.80 5.09 38.12; 2.23 6.82 37.50; -0.11 3.81 37.11; -0.14 1.28 36.76; -2.78 4.30 36.33; 1.21 7.60 35.77; -1.14 5.08 35.45; 2.88 6.85 34.89; 0.22 8.87 34.43; 0.22 6.35 34.18; -2.13 4.36 33.68; -1.14 2.54 33.13; -3.82 5.07 32.81; 2.20 6.90 32.26; -0.15 3.81 31.76; -0.16 1.28 31.55; -2.82 4.35 31.04; 1.21 7.60 30.51; -1.13 5.07 30.18; 2.90 6.89 29.64; 0.24 8.87 29.14; 0.23 6.34 28.94; -2.11 4.38 28.41; -1.14 2.54 27.88; -3.82 5.07 27.55; 2.19 6.91 27.01; -0.15 3.81 26.49; -0.17 1.28 26.30; -2.82 4.35 25.78; 1.20 7.60 25.25; -1.12 5.07 24.92; 2.88 6.88 24.37; 0.23 8.87 23.90; 0.24 6.34 23.66; -2.12 4.35 23.17; -1.14 2.54 22.64; -3.80 5.05 22.31; 2.24 6.86 21.62; -0.16 3.82 21.26; -0.17 1.30 21.11; -2.84 4.34 20.49; 1.10 7.62 19.97; -1.12 5.08 19.58; 2.61 6.58 18.91; -0.24 8.91 18.61; 0.19 6.46 18.45; -2.25 4.39 17.96; 0.26 3.10 16.83; -3.93 4.86 17.24; -1.40 2.08 16.45; -0.08 5.21 16.41; -1.33 2.18 6.09; 4.72 5.21 6.00; 4.72 5.21 8.13; -1.33 2.18 8.12; -1.33 2.17 10.25; 4.72 5.21 10.25; 4.72 5.22 12.36; -1.33 2.17 12.36; -1.38 2.13 14.45; 4.77 5.17 14.52; -3.34 6.23 6.09; -2.34 4.20 6.00; -2.34 4.20 8.13; -3.35 6.22 8.12; -3.34 6.23 10.25; -2.34 4.20 10.24; -2.34 4.21 12.36; -3.35 6.24 12.36; -3.33 6.22 14.44; -2.39 4.26 14.49; 2.70 4.20 6.09; -1.33 7.24 6.00; -1.33 7.24 8.13; 2.70 4.20 8.12; 2.70 4.20 10.26; -1.33 7.24 10.25; -1.32 7.24 12.38; 2.71 4.19 12.40; 2.74 4.19 14.48; -1.32 7.28 14.55; 0.69 8.25 6.09; 1.69 6.22 6.00; 1.70 6.23 8.13; 0.68 8.25 8.12; 0.68 8.25 10.25; 1.70 6.22 10.24; 1.68 6.22 12.39; 0.69 8.24 12.36; 0.69 8.31 14.45; 1.76 6.18 14.51; -0.32 5.21 6.09; 0.69 3.19 6.00; 0.69 3.19 8.13; -0.32 5.21 8.12; -0.32 5.21 10.25; 0.69 3.20 10.24; 0.67 3.19 12.38; -0.32 5.22 12.37; -0.35 5.20 14.49; 0.61 3.19 14.50"}, "run_times": ["structure search with the learned potential PET-MAD and D3 (170 atoms): 426 s on 16 vCPUs (AMD EPYC).", "r²SCAN+rVV10 relaxation of the stack in our DFT code (170 atoms): 808 s on 32 vCPUs (AMD EPYC).", "r²SCAN+rVV10 gating of the stack with frozen ions in our DFT code (170 atoms): 601 s on 32 vCPUs (AMD EPYC).", "r²SCAN+rVV10 gating of the stack with relaxed ions in our DFT code (170 atoms): 2,614 s on 60 vCPUs (Intel Xeon).", "r²SCAN+rVV10 dielectric response of the bulk crystal in our DFT code (12 atoms): 72 s on 16 vCPUs (AMD EPYC)."]}